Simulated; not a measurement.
{"material": "amorphous Hf₅₇Ti₂₃La₂₀ oxide", "nominal_atomic_percent": {"Hf": 19.66, "La": 6.9, "O": 65.52, "Ti": 7.93}, "how_its_cells_were_made": "The learned potential PET-MAD-S 1.6 cooled 6 melts of about 101 atoms (starting temperature 4000 to 4300 K) at 88 to 95 K/ps, with its pressure corrected to DFT's, to 45% of their starting temperature, and then to 300 K in a few ps. VASP, in r²SCAN+rVV10 without spin, then relaxed each glass's atoms and volume at 0 K. Springs kept the hot anions from pairing. So fast a quench leaves more disorder than a real glass has, and the composition may really crystallise or unmix.", "cell": "Number 5 of 6. One cell's values scatter about the glass's.", "atoms_in_the_cell": {"Hf": 20, "La": 6, "O": 65, "Ti": 8}, "structure": {"method": "A learned potential's quench, last relaxed in r²SCAN+rVV10 by our DFT code.", "cubic_cell_side_angstrom": 10.826, "positions_angstrom": {"Hf": [[3.74, 10.38, 7.24], [8.58, 5.44, 7.75], [9.55, 8.37, 9.93], [8.12, 7.07, 4.75], [4.71, 5.66, 7.63], [3.14, 2.69, 9.46], [6.87, 8.9, 7.29], [10.57, 6.61, 2.46], [4.93, 4.81, 0.31], [1.61, 5.43, 4.67], [2.8, 7.57, 2.28], [3.85, 8.22, 9.74], [4.79, 8.17, 5.03], [4.82, 5.09, 3.64], [1.5, 8.06, 7.31], [8.9, 9.31, 2.11], [9.83, 0.8, 10.06], [10.78, 3.11, 7.23], [6.97, 2.81, 8.73], [6.89, 3.51, 5.73]], "La": [[1.6, 3.27, 1.91], [6.28, 10.54, 10.76], [1.43, 10.09, 4.36], [6.95, 0.2, 4.5], [1.25, 5.57, 9.59], [3.54, 2.68, 5.92]], "O": [[1.24, 3.66, 5.8], [5.32, 10.03, 6.0], [8.29, 7.31, 6.85], [8.49, 3.93, 9.61], [7.74, 7.72, 1.07], [3.05, 6.85, 8.36], [1.64, 5.7, 2.39], [8.8, 10.18, 0.3], [8.12, 10.46, 6.66], [6.11, 2.19, 7.03], [4.97, 3.66, 1.98], [5.31, 3.12, 9.95], [2.58, 7.47, 0.27], [10.33, 1.36, 8.18], [4.56, 6.25, 1.87], [6.42, 1.08, 1.93], [0.28, 7.61, 8.9], [4.51, 8.7, 3.03], [7.74, 1.2, 9.6], [5.47, 7.35, 6.76], [3.61, 4.07, 7.96], [2.66, 1.71, 0.44], [1.54, 6.39, 6.33], [0.22, 9.4, 6.38], [6.93, 9.45, 2.56], [3.52, 6.6, 4.31], [8.58, 5.89, 2.78], [10.29, 8.1, 1.05], [8.06, 3.37, 1.89], [2.82, 0.55, 5.7], [10.34, 3.37, 3.15], [5.18, 6.37, 9.59], [6.99, 8.67, 5.13], [1.19, 7.77, 3.51], [5.64, 2.21, 4.37], [5.07, 4.71, 5.72], [10.49, 1.24, 5.66], [6.87, 5.34, 0.39], [5.23, 9.47, 8.52], [2.27, 9.67, 2.13], [3.8, 10.12, 10.69], [0.94, 1.27, 3.14], [7.49, 8.64, 9.28], [6.6, 4.81, 7.85], [9.27, 0.09, 3.29], [8.65, 6.53, 9.54], [9.76, 9.92, 8.7], [5.46, 8.22, 0.36], [6.19, 6.83, 3.81], [10.49, 4.99, 7.84], [8.26, 5.13, 5.51], [8.57, 3.28, 7.16], [6.75, 4.34, 3.76], [10.46, 5.58, 4.28], [0.65, 10.63, 10.67], [3.01, 8.77, 5.93], [2.96, 4.38, 10.78], [3.65, 1.3, 8.17], [9.42, 8.11, 3.66], [1.29, 3.15, 8.8], [8.28, 2.45, 4.45], [10.46, 5.17, 0.77], [2.54, 9.36, 8.5], [3.06, 4.01, 3.9], [10.22, 2.44, 0.36]], "Ti": [[10.12, 1.64, 3.88], [8.83, 4.36, 3.67], [6.42, 2.7, 2.63], [9.13, 3.91, 0.47], [9.89, 10.71, 7.03], [2.27, 10.71, 0.63], [6.99, 6.95, 10.4], [5.98, 7.88, 2.15]]}}, "density": {"method": "The volume that VASP's r²SCAN+rVV10 gave after the learned potential's quench.", "known_error": "It was 4% from the measured density (root mean square) in 45 oxide glasses and dense films.", "g_per_cm3": 7.63}, "thermal_conductivity": {"method": "Calculated by the harmonic theory of Allen and Feldman, in r²SCAN+rVV10 without spin, by our plane-wave PAW DFT code. That relaxed the cell's atoms again at its volume, to 0.003 eV/Å, and found its force constants by perturbation theory, at 500 eV and Γ. They were interpolated to 4×4×4 wavevectors, with the long-ranged forces of the Born charges. A mode's diffusivity sums its couplings to the others by the heat flux, and we gave that sum's delta function a Gaussian's standard deviation of 1.1 meV, which is four spacings of the lower half of the modes. The modes have Bose–Einstein statistics, and the structure is frozen at every temperature. Anharmonicity, the long free paths of sound waves, any electrons' heat and a film's interfaces are left out.", "known_error": "It usually reads low, and it failed its check on films. For about 55 bulk oxide glasses at room temperature, it gave a median 0.8 of the measured value, and 0.65 to 1.1 for eight in ten. About a quarter of those were measured as diffusivities, which we multiplied by our own heat capacities. For 19 oxide and nitride films the median was 0.8 too, but that range was 0.5 to 1.6, and it predicted the changes between one laboratory's films no better than assuming none. In–Zn and In–Ga–Zn oxides read 0.45 to 0.75, and no oxide of Hf or Zr could be checked. Other temperatures are nearly unchecked, and the cold values can be much lower still, as Si₃N₄'s was at 100 K.", "at_300_k_w_per_m_k": 0.805, "along_x_y_and_z_at_300_k_w_per_m_k": [0.747, 0.836, 0.832], "by_temperature_w_per_m_k": {"100 K": 0.392, "150 K": 0.544, "200 K": 0.66, "250 K": 0.744, "300 K": 0.805, "400 K": 0.881, "500 K": 0.924, "600 K": 0.949}}, "dielectric_response": {"method": "Perturbation theory in r²SCAN+rVV10 by our DFT code, on a shifted 2×2×2 mesh, with the ions' part from the harmonic modes at Γ. One soft mode can dominate that part in a cell.", "known_error": "These weren't themselves checked against measurements. In 356 oxide cells both constants were a median 2% above those of a method in VASP, whose static constant erred by about 25% against measured oxides. That one was 1.6 to 1.8 times too high for five of nine films with much La or Zr, and only 0.4 to 0.6 of the four highest measured constants, those of Nb₂O₅, SrTa₂O₆, LaLuO₃ and a bismuth borate.", "electronic_dielectric_constant": 4.52, "static_dielectric_constant": 20.8, "mean_born_charges_e": {"Hf": 5.03, "La": 4.41, "O": -2.53, "Ti": 4.66}}, "run_times": ["r²SCAN+rVV10 relaxation, perturbation theory with a field and Allen–Feldman sums in our DFT code (99 atoms): 799 s on 16 vCPUs (AMD EPYC)."]}